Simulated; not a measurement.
{"step": "CHCHC(C(C)(CH))CHCHC* → CHCHCCHCHC* + CHCC*", "face": "Ru(10-11)", "about": "Part of a network of reactions for the thermal atomic layer deposition of Ru on itself. The slab was cut from the crystal at rev-vdW-DF2's lattice (a = 2.711, c = 4.276 Å), and is 6.5 Å thick, with its lowest 50% of atoms held. In rev-vdW-DF2 its surface energy is 10% above that of the lowest face that was tried, (0001). In rev-vdW-DF2's tests of this slab with Cl, CO and an adatom, a finer k-mesh than the energies' moved an energy of adsorption by up to 0.02 eV (1.0%), a wider cell (where the site was the same) by 0.008 eV (0.4%), and more held layers by 0.09 eV (4.8%), where the percentages are of those energies' mean size.", "method": "Plane-wave PAW DFT in our DFT code. rev-vdW-DF2 made the structures and vibrations, from starts that learned potentials proposed, and r²SCAN+rVV10, optB88-vdW and RPBE are single points on those structures. optB88-vdW is close kin to rev-vdW-DF2, so their agreement shows little, and RPBE has no dispersion, so it binds large fragments too weakly. A star marks what is adsorbed. Each fragment is alone in its cell on a clean face, where a film that grows is crowded and rough. Energies are electronic, with no zero-point energy unless they say so. The slab is Ru56, with its lowest 28 atoms held, in a cell of 0.93 nm² by 25 Å, with a dipole correction. Its k-mesh is 2×2 shifted for structures and 3×3 for energies, which are extrapolated from a Gaussian smearing of 0.2 eV. Each energy had a search for lower electronic states. rev-vdW-DF2's also tested for a magnet, and the other methods have spin only where it found one. Wavenumbers are with the slab held still, so by the reduced mass the stretch of a bond to one of its atoms is too low, by up to about half where that atom is much the lighter. Reactants and products are each at their lowest found, and apart, from runs that aren't among those timed here. Atoms count as bonded within 1.22 times the sum of their covalent radii plus 0.1 Å, and hollows of different stacking aren't told apart.", "search": "The learned potential PET-MAD began 18 scans and 40 guesses with the bonds half made, and refined the lowest, which it also tried at 24 other places. Another learned potential climbed from 32 copies of the lowest tops. DFT tried 2 of the lowest paths, and a lower one may exist. Moves between sites and conformers are taken to be faster than the step. One calculator jumped between all these structures, which is the likely cause of any warning on its trajectory's energy.", "known_errors": ["Against 15 barriers of small molecules on Ru, Rh, Ir and NiAl, derived from measurements (three are those of functionals that match molecular beams, one of them RPBE), the mean absolute error was 0.41 eV (46% of the mean size) in rev-vdW-DF2, 0.50 (55%) in r²SCAN+rVV10, 0.35 (39%) in optB88-vdW and 0.16 (18%) in RPBE. On average rev-vdW-DF2 put the 7 from the gas 0.56 eV (77%) too low, the 5 splittings on the surface 0.29 eV (31%) too low and the 3 recombinations 0.28 eV (22%) too high. In rev-vdW-DF2, 29 differences between them of over 0.2 eV (0.87 on average) were 58% off, and 86% had the right sign. So rev-vdW-DF2 missed our pass mark (0.2 eV and 25%, with differences under 50% off and 85% right in sign). RPBE met it. Trends between faces are barely tested. No measured case had a halogen, a precursor or a large ligand, or was on Mo or a silicide.", "A random 162 steps were searched again on PET-MAD alone, about three times as hard and from another seed. In rev-vdW-DF2 its top was over 0.1 eV lower (about 14% of a typical barrier) in 24, and that much higher in 11. Only 10 of the lower ones were converged saddles that lead to the products, and those were at most 0.5 eV lower.", "As a test of the program alone, VASP made r²SCAN+rVV10 single points on the same structures for 1099 steps of smaller fragments without spin. Its barriers differed from our DFT code's by a mean 0.004 eV (0.6% of their mean size), and by at most 0.03."], "outcome": "The top is a saddle that was converged on DFT's forces, with a negative curvature along its mode. DFT relaxations from its two sides gave the structures before and after it. Those could stop at 0.05 eV/Å, so either may be a shelf and no true minimum.", "top_above_the_reactants_eV": {"rev-vdW-DF2": 1.02, "r²SCAN+rVV10": 1.15, "optB88-vdW": 0.99, "RPBE": 1.05, "range": "0.16 eV, 15% of their mean size (0.16 eV without RPBE)"}, "reaction_energy_eV": {"rev-vdW-DF2": -0.6, "r²SCAN+rVV10": -0.67, "optB88-vdW": -0.62, "RPBE": -0.73, "range": "0.13 eV, 20% of their mean size (0.07 eV without RPBE)", "signs": "agree"}, "rates": {"about": "By transition-state theory, at kT/h over the highest in free energy of the top and the two sides, with no tunnelling, diffusion or count of equivalent paths. Where two fragments meet, a constant is per site, and is to be multiplied by both coverages. The adsorbate's atoms vibrate harmonically on a rigid slab, with imaginary modes and those under 50 cm⁻¹ raised to that, which understates the entropy of what is loosely bound.", "°C": [200, 300, 400], "forward": {"rev-vdW-DF2_zero_point_change_to_the_top_eV": -0.1, "rev-vdW-DF2_prefactor_over_the_top_at_300_°C_per_s": "1.9e+13", "log10_rate_constant_per_s": {"rev-vdW-DF2": [3.4, 5.2, 6.5], "r²SCAN+rVV10": [2.0, 4.1, 5.5], "optB88-vdW": [3.8, 5.5, 6.7], "RPBE": [3.0, 4.9, 6.2], "range": [1.8, 1.4, 1.2], "range_without_RPBE": [1.8, 1.4, 1.2]}}, "backward": {"rev-vdW-DF2_zero_point_change_to_the_top_eV": -0.02, "rev-vdW-DF2_prefactor_over_the_top_at_300_°C_per_s": "3.5e+12", "log10_rate_constant_per_s": {"rev-vdW-DF2": [-4.5, -1.5, 0.6], "r²SCAN+rVV10": [-6.7, -3.3, -1.0], "optB88-vdW": [-4.4, -1.4, 0.7], "RPBE": [-6.3, -3.0, -0.7], "range": [2.3, 1.9, 1.7], "range_without_RPBE": [2.3, 1.9, 1.7]}}}, "in_rev-vdW-DF2": {"apart": {"CHCHC(C(C)(CH))CHCHC*": "C to 4 Ru (×2); C to 1 Ru (×4); C to 3 Ru; C to 2 Ru", "CHCHCCHCHC*": "C to 4 Ru; C to 1 Ru (×3); C to 3 Ru (×2)", "CHCC*": "C to 4 Ru; C to 2 Ru (×2)"}, "along_the_path": {"before": {"eV_against_the_top_on_the_structures_mesh": -0.82, "parting_C6–C11_Å": 1.47, "bonded": "C to 4 Ru (×2); C to 1 Ru (×5); C to 2 Ru (×2)"}, "top": {"eV_against_the_top_on_the_structures_mesh": 0.0, "parting_C6–C11_Å": 1.98, "bonded": "C to 4 Ru (×2); C to 1 Ru (×3); C to 2 Ru (×4)"}, "after": {"eV_against_the_top_on_the_structures_mesh": -0.44, "parting_C6–C11_Å": 2.64, "bonded": "C to 4 Ru (×2); C to 1 Ru (×3); C to 3 Ru; C to 2 Ru (×3)"}}, "at_the_top": {"bonds_to_the_slab_Å": {"C1–Ru(s)": [2.09, 2.11, 2.18, 2.18], "C2–Ru(s)": [2.2], "C4–Ru(s)": [2.21], "C6–Ru(s)": [2.09, 2.52], "C7–Ru(s)": [2.36], "C9–Ru(s)": [2.06, 2.1], "C11–Ru(s)": [2.2, 2.3], "C12–Ru(s)": [2.01, 2.05, 2.38, 2.45], "C13–Ru(s)": [2.06, 2.1]}, "own_bonds_Å": {"C1–C2": 1.43, "C2–C4": 1.5, "C4–C6": 1.44, "C6–C7": 1.44, "C7–C9": 1.45, "C11–C12": 1.4, "C11–C13": 1.44}, "bader_charge_e": -1.97, "bader_charges_e": {"C1": -0.55, "C2": -0.06, "C4": -0.11, "C6": -0.16, "C7": -0.1, "C9": -0.33, "C11": -0.2, "C12": -0.42, "C13": -0.28}, "work_function_eV": {"clean": 5.2, "with_it": 4.39}, "d_band_centre_of_the_bonded_atoms_when_clean_eV": -1.38, "largest_move_of_a_slab_atom_Å": 0.2, "wavenumbers_cm-1": "478i 171 233 245 279 337 349 354 387 403 416 426 455 464 478 482 530 547 568 578 610 718 765 815 820 933 966 972 1008 1114 1130 1138 1156 1255 1295 1305 1366 2854 2949 2962 2978 3028", "structure_Å": "C1 0.00 0.00 0.88; C2 -0.89 -0.33 1.95; H3 -0.59 -0.96 2.81; C4 -1.93 0.74 2.10; H5 -1.75 1.50 2.88; C6 -3.28 0.63 1.62; C7 -4.29 1.63 1.86; H8 -4.08 2.35 2.68; C9 -5.68 1.42 1.50; H10 -6.41 1.71 2.29; C11 -3.86 -1.25 1.48; C12 -5.18 -1.40 1.03; C13 -2.78 -2.20 1.55; H14 -2.58 -2.80 2.44; Ru(s) 1.17 -1.35 -0.25; Ru(s) 1.14 1.32 -0.27; Ru(s) -1.45 1.39 0.05; Ru(s) -1.44 -1.47 0.16; Ru(s) -3.68 -0.01 -0.33; Ru(s) -3.77 2.67 -0.19; Ru(s) -6.31 0.00 0.15; Ru(s) -6.43 2.72 0.04; Ru(s) -3.71 -2.77 -0.25; Ru(s) -6.38 -2.75 0.07"}}, "run_times": ["a search for a fragment's poses with the learned potential PET-MAD (70 atoms): 526 s on 16 vCPUs (Intel Xeon).", "a search for a step's saddles with the learned potential PET-MAD (70 atoms): 266 s on 16 vCPUs (AMD EPYC).", "rev-vdW-DF2 search for a saddle and its ends in our DFT code, with the learned potential PET-MAD choosing the steps (70 atoms): 524 s on 16 vCPUs (AMD EPYC).", "rev-vdW-DF2 relaxation of a slab in our DFT code (56 atoms): 27 s on 16 vCPUs (AMD EPYC).", "rev-vdW-DF2 single point on a slab in our DFT code, with a search for lower electronic states, 3 runs (56 to 70 atoms): 19 to 386 s each on 16 vCPUs (AMD EPYC).", "r²SCAN+rVV10 single point on a slab in our DFT code, with a search for lower electronic states, 2 runs (56 to 70 atoms): 107 to 309 s each on 16 vCPUs (AMD EPYC, Intel Xeon).", "optB88-vdW single point on a slab in our DFT code, with a search for lower electronic states, 2 runs (56 to 70 atoms): 68 to 138 s each on 16 vCPUs (Intel Xeon).", "RPBE single point on a slab in our DFT code, with a search for lower electronic states, 2 runs (56 to 70 atoms): 29 to 75 s each on 16 vCPUs (AMD EPYC, Intel Xeon).", "searches for saddles and their ends with a learned potential, and not DFT (70 atoms): 14 s on one shared H100.", "rev-vdW-DF2 force constants of an adsorbate by finite differences in our DFT code, 3 runs (70 atoms): 313 to 789 s each on 16 vCPUs (AMD EPYC, Intel Xeon)."]}